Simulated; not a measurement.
{"formula": "C4H6O2N2", "space_group": "Pc", "property": "band gap", "method": {"name": "HSE06, without phonons or spin–orbit coupling, but for the values that name the coupling", "program": "dft", "known_error": "In our tests on crystals of molecules or rare-gas atoms, HSE06's gap was 2 to 4.6 eV narrower than our G₀W₀'s and 3.8 narrower than one measured band gap, though 0.3 above one edge of absorption."}, "notes": ["HSE06's band edges were sought on its k-mesh, at points where the ground state's bands lie at or near their edges, and where its own levels pointed to a narrower gap. So a place that symmetry doesn't fix is usually taken from those bands, and is only rough.", "Coordinates of k are in the reciprocal axes of the conventional cell."], "values": {"band_gap_eV": 6.48, "gap_type": "indirect", "valence_top_at": "zone-boundary point k = (0.5, 0.5, 0)", "conduction_bottom_at": "near k = (0.23, 0, 0.13)", "least_direct_gap_eV": 6.76, "least_direct_gap_at": "zone-boundary point k = (0.5, 0.5, 0)", "band_gap_with_spin_orbit_eV": 6.48}, "structure": {"cell": {"a": 7.848, "b": 3.842, "c": 10.323, "beta": 125.36}, "sites": [["C", "2a", 0, 0.0243, 0], ["C", "2a", 0.334, 0.0505, 0.0363], ["C", "2a", 0.4507, 0.1719, 0.9662], ["C", "2a", 0.6535, 0.3244, 0.0909], ["H", "2a", 0.0522, 0.1373, 0.1144], ["H", "2a", 0.0714, 0.2791, 0.8533], ["H", "2a", 0.3493, 0.3202, 0.7555], ["H", "2a", 0.4835, 0.0686, 0.4266], ["H", "2a", 0.8421, 0.1122, 0.909], ["H", "2a", 0.9992, 0.2583, 0.509], ["O", "2a", 0.334, 0.404, 0.8395], ["O", "2a", 0.4299, 0.1251, 0.6601], ["N", "2a", 0.1343, 0.1326, 0.9532], ["N", "2a", 0.8123, 0.4567, 0.1793]], "relaxed_in": "r²SCAN+rVV10", "starting_structure": "a measured one from the Crystallography Open Database"}, "ground_state": {"method": "r²SCAN+rVV10", "program": "dft", "energy_above_hull_meV_per_atom": 248, "band_gap_eV": 5.25, "magnetic_order": "none"}, "notes_on_the_results": {"notes": ["Spin–orbit coupling doesn't change the gap in r²SCAN on this structure, and so is taken not to change HSE06's.", "The remaining notes are on the crystal's structure and ground state.", "Its volume ends 6% smaller than in the measured structure from which it began. The calculation leaves out thermal and zero-point expansion.", "Another structure of this formula, a measured one (COD 2014742) in space group P2_1/c, made of separate C₄H₆O₂N₂ molecules whose atoms are bonded differently, lies 103 meV per atom below the crystal."]}, "run_times": {"this_property": ["HSE06 single point with band energies (28 atoms, 30 k-points, bands at 9 k-points): 21 s on 16 vCPUs (AMD EPYC).", "r²SCAN single point (28 atoms, 36 k-points): 18 s on 4 vCPUs (Intel Xeon).", "r²SCAN single point (28 atoms, 150 k-points): 11 s on 16 vCPUs (AMD EPYC).", "r²SCAN single point with band energies, 3 runs (28 atoms, 36 k-points): from 7 s (bands at 19 k-points) to 10 s (bands at 101 k-points) on 16 vCPUs (AMD EPYC), summing to 26 s.", "r²SCAN+SOC single point with band energies (28 atoms, 36 k-points, with a search for the band edges over many further k-points): 42 s on 16 vCPUs (AMD EPYC).", "Together these used 28 vCPU-minutes.", "Of these, the runs added for a study of the band edges with spin–orbit coupling (methods run: r²SCAN, r²SCAN+SOC) used 22 vCPU-minutes.", "A calculation may also rest on runs that weren't added for it."]}}